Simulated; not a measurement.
{"formula": "Mn2NiZnN", "space_group": "P4/mmm", "property": "magnetocrystalline anisotropy and orbital moments", "method": {"name": "r²SCAN with spin–orbit coupling, in the projected form, by second variation, summed by tetrahedra, without the spins' canting", "program": "dft", "known_error": "On 20 ferromagnetic metals in our tests, given their measured structures and orders, it had the measured easy direction for 16 and the anisotropy constant within a factor of two for 10, but another order can reverse its sign. r²SCAN has no unique form for spins that can tilt. On 60 random magnets with small cells, in the DFT code but with smearing, older PAW data and coarser k-meshes, the spin–orbit part in its multicollinear form, which we trust less, differed from the projected form's by a median of 21%, and had the other sign for 6."}, "notes": ["The anisotropy is for 0 K, and includes the dipolar energy. We haven't tested the orbital moments against measurements.", "The remaining notes are on the crystal's structure and ground state.", "r²SCAN can give a metal moments that are too large, or that the real one lacks, and can choose the wrong order."], "caution": "The crystal's structure or ground state is in some doubt; see the notes after the results.", "values": {"anisotropy_constant_MJ_per_m3": 1.23, "anisotropy_energy_meV_per_magnetic_atom": 0.22, "easy_axis": "c", "direction_is_clear_of_the_k_point_error": true, "orbital_moments_μB": {"spins along c": {"Mn": 0.01}, "spins along a": {"Mn": 0.005}}}, "structure": {"cell": {"a": 3.894, "c": 3.827}, "sites": [["Mn", "2e", 0, 0.5, 0.5], ["Ni", "1a", 0, 0, 0], ["Zn", "1c", 0.5, 0.5, 0], ["N", "1b", 0, 0, 0.5]], "relaxed_in": "r²SCAN", "starting_structure": "a calculated one from the Alexandria database"}, "ground_state": {"method": "r²SCAN", "program": "dft", "energy_above_hull_meV_per_atom": 90, "magnetic_order": "antiferromagnetic"}, "notes_on_the_results": {"notes": ["In the calculated order, spins are opposed in half of the Mn–Mn pairs at 2.75 Å and in none at 3.83 Å. The real crystal's pattern can be another.", "Spin–orbit coupling is added to the collinear state by second variation. In r²SCAN the spin moments within atomic spheres are Mn ±2.99; Zn ±0.09 and 0.00 μB.", "The easy axis is c. Spins at right angles to it, along a, cost 0.223 meV per magnetic atom more, so K = 1.23 MJ/m³, to within about 0.01 from the k-points and how they are summed.", "In meV per magnetic atom, the energy along a less that along c is made of +0.186 from spin–orbit coupling in second variation with smearing, +0.001 from removing the smearing and +0.036 from the dipolar fields between the atoms (without a sample's shape). Half the change in each element's spin–orbit energy is Mn +0.146, Ni +0.014, Zn +0.024, N +0.002. That splits what two elements cause together equally between them, and would add up to the first part if second order were exact.", "Orbital moments are means over a site's atoms, projected on orthogonalised (Löwdin) atomic orbitals, in second variation, and positive where parallel to the atom's spin.", "The dipolar part is summed over the spin density of the run without spin–orbit coupling. It leaves out each atom's field on itself, taking an atom to be all the points that lie nearest to it. With touching spheres as the atoms, it would be +0.047 meV per magnetic atom, in place of +0.036.", "In its projected form, r²SCAN sees the spin density only along the direction that is being tested, so a tilt of the spins away from that direction has no exchange field. Symmetry lets the spins cant when they lie along some of these directions. The projected form leaves out the energy of that canting, which can exceed the whole anisotropy, and reverse its sign.", "The finest k-mesh has 2,000 points. The directions' energies are summed on it by tetrahedra, which have no smearing but converge more slowly with the k-mesh. The density, the spin and orbital moments and the elements' shares have a Gaussian smearing of 0.1 eV. The PAW data and the cutoff, of 561 eV, are the defaults of the DFT code.", "The remaining notes are on the crystal's structure and ground state.", "In its magnetic order, a distortion shifts atoms by up to 0.02 Å, which is averaged out in the structure that is given."]}, "run_times": {"this_property": ["r²SCAN single point (20 atoms, 250 k-points, spin-polarised): 83 s on 8 vCPUs (Intel Xeon).", "NumPy and SciPy, dipolar sum over the spin density: 17 s on 8 vCPUs (Intel Xeon).", "r²SCAN single point with force-theorem magnetic anisotropy, continued from the converged state (20 atoms, 250 k-points, 2,000-point k-mesh for the non-self-consistent bands, spin-polarised): 14 min on 8 vCPUs (Intel Xeon).", "Together these used 2.1 vCPU-hours."]}}